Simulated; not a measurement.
{"formula": "V2OF7", "space_group": "Cm", "property": "band gap and magnetic moments under pressure", "method": {"name": "r²SCAN+U+rVV10 (U = 1 eV on V), from cells of slightly less and more volume with the shape and atoms relaxed, at 0 K", "program": "dft", "known_error": "In our tests of r²SCAN on nine mostly stiff crystals without moments, the gap's dE/d ln V was on average 1.0 eV from the measured one and its dE/dP 7 meV per GPa, though a soft crystal's error per GPa can be many times that, and those tests say nothing of a magnet's slopes."}, "notes": ["Its molecules, chains or layers are only weakly bound to one another, so the modulus, and any slope per GPa, is rough.", "The remaining notes are on the crystal's structure and ground state.", "In our tests on five chlorides and bromides, the gap in r²SCAN with a U was up to 1.5 eV too narrow. We have tested no fluoride, whose gap may be several eV too narrow.", "r²SCAN+U+rVV10 can choose the wrong magnetic order, or give one to a crystal that really has none.", "A U can give moments to a compound with one d electron that really has none, as it does the metal SrVO₃, and VO₂, whose ions really pair."], "caution": "Some of these results are doubtful; see the notes after them.", "values": {"gap_slope_with_pressure_meV_per_GPa": 136, "gap_slope_with_log_volume_eV": -1.02, "least_direct_gap_slope_with_log_volume_eV": -1.15, "log_moment_slope_with_log_volume": -0.1, "hydrostatic_bulk_modulus_GPa": 7.5}, "structure": {"cell": {"a": 9.655, "b": 5.97, "c": 6.713, "beta": 133.16}, "sites": [["V", "2a", 0, 0, 0], ["V", "2a", 0.0295, 0, 0.5396], ["O", "2a", 0.2203, 0, 0.8459], ["F", "2a", 0.1388, 0, 0.3848], ["F", "2a", 0.7896, 0, 0.9306], ["F", "2a", 0.8692, 0, 0.6156], ["F", "4b", 0.0725, 0.269, 0.0251], ["F", "4b", 0.4554, 0.2282, 0.4212]], "relaxed_in": "r²SCAN+U+rVV10 (U = 1 eV on V)", "starting_structure": "a calculated one from the Alexandria database"}, "ground_state": {"method": "r²SCAN+U+rVV10", "program": "dft", "energy_above_hull_meV_per_atom": 74, "band_gap_eV": 1.63, "magnetic_order": "ferromagnetic", "kind_of_order_is_decided_in_this_method": false}, "notes_on_the_results": {"notes": ["With 2% less and more volume (steps of 0.02 in ln V), and the shape and atoms relaxed, in the same magnetic order, the pressure changes by +0.16 and −0.14 GPa, which is a bulk modulus of 7.5 GPa. Each 1% of volume changes a by 0.36%, b by 0.08% and c by 0.33%, and the angles too.", "The r²SCAN+U+rVV10 gap changes by +21 meV when squeezed and by −20 meV when stretched, so dE/d ln V is −1.02 eV and dE/dP is 135.7 meV per GPa.", "The least direct gap changes by +23 meV when squeezed and by −23 meV when stretched, so its dE/d ln V is −1.15 eV and its dE/dP is 154.1 meV per GPa.", "The integral of the spin density's size, which is 0.12 μB per atom, changes by +0.20% when squeezed and by −0.20% when stretched, so d ln m/d ln V is −0.10. The net moment doesn't change.", "Its elastic constants didn't settle whether the structure is mechanically stable, and these results are for it with its symmetry kept.", "The remaining notes are on the crystal's structure and ground state.", "Another structure of this formula, one from the Materials Project in space group Pc, lies 47 meV per atom below the crystal.", "The magnetic order is undecided, since the lowest states are too close to rank with confidence.", "The gap depends on the order: in r²SCAN+U+rVV10 and on the same k-points, another state, with opposed spins and no net moment, has a gap that is 0.11 eV wider."]}, "run_times": {"this_property": ["r²SCAN+U+rVV10 relaxation in a fixed cell, 9 runs (10 atoms, 294 k-points, spin-polarised): from 18 s (1 step) to 59 s (7 steps) on 16 vCPUs, summing to 5.6 min.", "r²SCAN+U+rVV10 single point with band energies, 3 runs (10 atoms, 294 k-points, bands at 78 k-points, spin-polarised): 17 to 22 s each on 16 vCPUs (AMD EPYC), summing to 57 s.", "Together these used 1.8 vCPU-hours."]}}